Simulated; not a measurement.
{"formula": "Ga3Al2P3S3", "space_group": "Pmm2", "property": "point defect", "of": {"defect": "Al vacancy"}, "method": {"name": "r²SCAN supercell at one k-point, searched from several starting structures in PBEsol, corrected for its size, and set against HSE06's band edges", "program": "VASP 6.6.1, with our DFT code for the band edges and the permittivity, and pydefect 0.10.1 for the correction"}, "notes": ["Charges from +3 to −3 were calculated, in a supercell of 66 atoms whose images lie 10.8 Å apart. There, at one mean-value k-point, away from Γ, VASP relaxed 48 defect structures with PBEsol, and then, with r²SCAN, the best at each charge that the defect held. A relaxation stops, often at its first step in the second functional, once it is predicted to gain under 4 meV more in the first or 8 meV in the second, and that gain is counted. One that runs out of steps may have up to 50 meV left. The size correction (after Kumagai and Oba) uses a static permittivity of 8.6 to 10.1 by axis.", "The remaining notes are on the crystal's structure and ground state.", "The gap in r²SCAN is typically 20 to 30% too narrow, by our tests."], "caution": "Some of these results are doubtful; see the notes after them.", "values": {"host_band_gap_eV": 2.67, "stable_charges": [3, 1, 0, -1, -2, -3], "transition_levels": [{"charges": "+3/+1", "above_valence_band_eV": 0.12, "below_conduction_band_eV": 2.55}, {"charges": "+1/0", "above_valence_band_eV": 0.69, "below_conduction_band_eV": 1.98}, {"charges": "0/-1", "above_valence_band_eV": 0.79, "below_conduction_band_eV": 1.88}, {"charges": "-1/-2", "above_valence_band_eV": 1.61, "below_conduction_band_eV": 1.06}, {"charges": "-2/-3", "above_valence_band_eV": 2.02, "below_conduction_band_eV": 0.65}], "formation_energy_with_fermi_level_at_valence_band_top_eV": {"+3": 2.2, "+2": 2.64, "+1": 2.44, "0": 3.13, "-1": 3.91, "-2": 5.52, "-3": 7.54}, "formation_energy_with_fermi_level_in_mid_gap_eV": 2.58, "growth_for_these_energies": {"favours_the_defect": "most", "chemical_potentials_from_elements_at_0_K_eV": {"Al": -2.09}, "in_equilibrium_with": ["the phases into which the crystal would decompose, in its place", "elemental P", "solid Al₂S₃ from the Materials Project", "solid GaP from the Materials Project", "solid GaAlS₃ (structure by analogy)"]}, "opposite_growth": {"chemical_potentials_from_elements_at_0_K_eV": {"Al": -0.44}, "in_equilibrium_with": ["the phases into which the crystal would decompose, in its place", "elemental Ga", "solid GaP from the Materials Project", "solid AlP from the Materials Project"], "adds_to_formation_energy_eV": 1.65}, "unpaired_electrons": {"+3": 0, "+1": 0, "0": 1, "-1": 0, "-2": 1, "-3": 0}, "capture_of_a_carrier": {"charge_before": -2, "captures": "hole", "zero_phonon_line_eV": 1.61, "relaxation_energy_eV": 1.09, "mean_phonon_energy_meV": 10, "huang_rhys_factor": 112.5, "classical_barrier_to_nonradiative_capture_eV": 0.06, "emission_peak_if_radiative_eV": null, "emission_width_at_300_K_eV": null}}, "structure": {"cell": {"a": 3.784, "b": 11.364, "c": 5.423}, "sites": [["Ga", "1a", 0, 0, 0], ["Ga", "2h", 0.5, 0.1678, 0.492], ["Al", "2g", 0, 0.344, 0.9824], ["P", "1c", 0.5, 0, 0.7445], ["P", "2g", 0, 0.1737, 0.2393], ["S", "1b", 0, 0.5, 0.2175], ["S", "2h", 0.5, 0.3362, 0.7348]], "relaxed_in": "r²SCAN", "starting_structure": "a calculated one, made by putting other elements into a structure from the Materials Project or the Crystallography Open Database and relaxing it with the learned potential PET-OMat"}, "ground_state": {"method": "r²SCAN", "program": "our DFT code", "energy_above_hull_meV_per_atom": 37, "magnetic_order": "none"}, "notes_on_the_results": {"notes": ["Aligned by the mean electrostatic potential, HSE06's valence-band top lies 0.35 eV below r²SCAN's, and its conduction-band bottom 0.11 eV above r²SCAN's, whose gap is 2.21 eV with the supercell's settings. Unless it is said below, a deep level stays put while those edges move, so its depth changes by that edge's shift.", "The level (+3/+1) takes more than one electron at once (negative U), and there the charge +2 lies 0.32 eV higher.", "At a charge of −3, its 3 nearest S (at first 2.18 to 2.32 Å away) move by up to 0.3 Å outwards, and its nearest P (at first 2.39 Å away) moves about 0.3 Å inwards. At a charge of −2, with one unpaired electron and 70% of the atoms' spin on one S, its 3 nearest S (at first 2.18 to 2.32 Å away) move about 0.1 Å outwards, and its nearest P (at first 2.39 Å away) moves about 0.2 Å inwards. At a charge of −1, one S atom nearby moves 1.0 Å, and then has 1 S at 2.11 Å and 1 Al at 2.29 Å, while one other S atom moves 0.7 Å towards the site. At a charge of 0, with one unpaired electron and 55% of the atoms' spin on one P, one S atom nearby moves 1.0 Å, and then has 1 S at 2.11 Å and 1 Al at 2.29 Å, while one other S atom moves 0.7 Å towards the site. At a charge of +1, one S atom nearby moves 2.3 Å, into the empty site, and then has 1 S at 2.07 Å and 1 P at 2.13 Å.", "These energies put the crystal 37 meV per atom above its competing phases of other formulas, so it is taken as level with them, which narrows the chemical potentials' range or fixes them.", "At a charge of −2 the defect can capture a hole from the valence-band top, which frees 1.61 eV. The atoms then move, by 4.9 amu^½ Å in mass-weighted distance, and give 1.09 eV to phonons, so the emission peaks at 0.52 eV. Of that relaxation, 0.11 eV is the correction for the cell's size, mostly for the ions' polarisation beyond it. The motion and its forces are only those within the cell. By the forces that set off that motion, the phonons' mean energy is 10 meV, and so the Huang–Rhys factor is 113. That makes the band 0.24 eV wide at half its height in the cold, and 0.56 eV at 300 K. The two states' parabolas cross 0.06 eV up, which is the classical barrier to capture without light. Any error in HSE06's gap passes into these energies. Stiff modes rule the phonons' mean energy, so the Huang–Rhys factor is a lower bound. By these energies so much of what the capture frees goes to phonons that it would hardly give light, so its peak and width are only for information. In our tests in GaN, this method's emission peaks were 0.15 to 0.9 eV too low.", "At a charge of −1 or above, the vacancy's holes can bond the anions around it in many ways. So further starting structures brought those anions together, or moved one towards the empty site. The most promising new structures, if any, were also relaxed in r²SCAN, and count where it finds them clearly lower. A still lower one isn't ruled out. That near the valence-band top, and at so high a charge, (+3/+1) may not lie in the gap at all, given the error of the correction for the cell's size.", "With the Fermi level less than 0.16 eV below the conduction-band bottom its energy is below zero, so it would form until it had pushed the Fermi level back.", "The size correction reaches 2.1 eV, so the energy at a charge of −3 is less sure. The level (+3/+1) lies inside r²SCAN's own valence band, and would leave the gap if it moved with that edge to HSE06's. The charge 0 is stable by only 0.05 eV, which is within this method's error, so it may not be stable at all. Its structure at a charge of +3 isn't described here, and may differ by bonds that are broken or made. Only the nearest neighbours are listed, so longer bonds may be left out. HSE06 often makes so wide a gap too narrow, by a few tenths of an eV or, in the widest, by over 2 eV, so levels may lie further from one edge or both than is given, and one just inside the true gap may be missed. The edges' error also passes into the formation energies of charged states, and of those with a shallow or localised carrier."], "on_the_method": {"known_error": "This sort of defect wasn't checked systematically, but donors' levels deeper than 0.1 eV were 0.4 eV from measured ones on average, and anion vacancies' 0.6 eV; formation energies were 0.5 eV off for Schottky and Frenkel pairs, nearly all in halides, and a like calculation of neutral oxygen vacancies was 0.8 eV off."}}, "run_times": {"this_property": ["Our DFT code, r²SCAN single point (11 atoms, 40 k-points): 10 s on 4 vCPUs (Intel Xeon).", "Our DFT code, HSE06 single point with band energies (11 atoms, 36 k-points, bands at 4 k-points): 73 s on 16 vCPUs (Intel Xeon).", "Our DFT code, r²SCAN single point with band energies (11 atoms, 96 k-points, bands at 4 k-points): 18 s on 4 vCPUs (Intel Xeon).", "Our DFT code, r²SCAN DFPT Γ-point phonons, permittivity and Born charges with their ground state (11 atoms, 64 k-points, further k-points of its own for the field's response): 59 s on 16 vCPUs (Intel Xeon).", "pydefect, finite-size charge corrections, 55 runs: 2 to 3 s each on 4 vCPUs, summing to 2.1 min.", "Its runs, timed or not, include those on the perfect crystal, and any on an element, but not those behind its hull of competing phases."]}}